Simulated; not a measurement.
{"formula": "Fe7Ir", "space_group": "I4/mmm", "property": "magnetocrystalline anisotropy and orbital moments", "method": {"name": "r²SCAN with spin–orbit coupling, in the projected form, by second variation, summed by tetrahedra, without the spins' canting", "program": "dft", "known_error": "On 20 ferromagnetic metals in our tests, given their measured structures and orders, it had the measured easy direction for 16 and the anisotropy constant within a factor of two for 10, but another order can reverse its sign. r²SCAN has no unique form for spins that can tilt. On 60 random magnets with small cells, in the DFT code but with smearing, older PAW data and coarser k-meshes, the spin–orbit part in its multicollinear form, which we trust less, differed from the projected form's by a median of 21%, and had the other sign for 6."}, "notes": ["These values belong to the calculated collinear order, which may well not be the real one, and another order would have others.", "With so heavy an element, second variation can be a third off a self-consistent result.", "The anisotropy is for 0 K, and includes the dipolar energy. We haven't tested the orbital moments against measurements.", "An element's sites are numbered as they come in the structure.", "The remaining notes are on the crystal's structure and ground state.", "The magnetic orders were compared without spin–orbit coupling, which is strong on Ir, and can change which is lowest.", "r²SCAN can give a metal moments that are too large, or that the real one lacks, and can choose the wrong order."], "values": {"anisotropy_constant_MJ_per_m3": -0.63, "anisotropy_energy_meV_per_magnetic_atom": -0.055, "easy_plane_at_right_angles_to": "c", "direction_is_clear_of_the_k_point_error": true, "field_that_turns_it_out_of_the_plane_T": 0.67, "spin_magnetisation_T": 2.37, "orbital_moments_μB": {"spins along c": {"Fe1": 0.071, "Fe2": 0.045, "Fe3": 0.075, "Ir": 0.075}, "spins along a": {"Fe1": 0.061, "Fe2": 0.053, "Fe3": 0.074, "Ir": 0.069}}}, "structure": {"cell": {"a": 4.115, "c": 11.546}, "sites": [["Fe", "2a", 0, 0, 0], ["Fe", "4e", 0, 0, 0.2481], ["Fe", "8g", 0, 0.5, 0.1281], ["Ir", "2b", 0, 0, 0.5]], "relaxed_in": "r²SCAN", "starting_structure": "a calculated one from the Alexandria database"}, "ground_state": {"method": "r²SCAN", "program": "dft", "energy_above_hull_meV_per_atom": 0, "magnetic_order": "ferromagnetic"}, "notes_on_the_results": {"notes": ["Spin–orbit coupling is added to the collinear state by second variation. In r²SCAN the spin moments within atomic spheres are Fe1 2.88, Fe2 2.80, Fe3 2.93, Ir 0.74 μB. The magnetic atoms are taken to be those of Fe1, Fe2 and Fe3.", "The spins lie in the plane at right angles to c. Along c they cost 0.055 meV per magnetic atom more, so K = −0.63 MJ/m³, to within about 0.09 from the k-points and how they are summed.", "In meV per magnetic atom, the energy along a less that along c is made of −0.068 from spin–orbit coupling in second variation with smearing, +0.015 from removing the smearing and −0.002 from the dipolar fields between the atoms (without a sample's shape). Half the change in each element's spin–orbit energy is Fe +0.044, Ir −0.106. That splits what two elements cause together equally between them, and would add up to the first part if second order were exact.", "Orbital moments are means over a site's atoms, projected on orthogonalised (Löwdin) atomic orbitals, in second variation, and positive where parallel to the atom's spin.", "As a magnet it has no easy axis, and so no magnetic hardness.", "The dipolar part is summed over the spin density of the run without spin–orbit coupling. It leaves out each atom's field on itself, taking an atom to be all the points that lie nearest to it.", "In its projected form, r²SCAN sees the spin density only along the direction that is being tested, so a tilt of the spins away from that direction has no exchange field. Symmetry lets the spins cant when they lie along some of these directions. The projected form leaves out the energy of that canting, which can exceed the whole anisotropy, and reverse its sign.", "The finest k-mesh has 13,824 points. The directions' energies are summed on it by tetrahedra, which have no smearing but converge more slowly with the k-mesh. The density, the spin and orbital moments and the elements' shares have a Gaussian smearing of 0.1 eV. The PAW data and the cutoff, of 627 eV, are the defaults of the DFT code."]}, "run_times": {"this_property": ["r²SCAN single point (8 atoms, 512 k-points, spin-polarised): 38 s on 4 vCPUs (Intel Xeon).", "NumPy and SciPy, dipolar sum over the spin density: 6 s on 4 vCPUs (Intel Xeon).", "r²SCAN single point with force-theorem magnetic anisotropy, continued from the converged state, 3 runs (8 atoms, 512 k-points, spin-polarised): from 2.5 min to 14 min (13,824-point k-mesh for the non-self-consistent bands) on 4 vCPUs (Intel Xeon), summing to 23 min.", "Together these used 96 vCPU-minutes."]}}